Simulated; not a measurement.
{"property": "core-level binding energies and their shifts (XPS)", "surface": "bare RuAl(110)", "species": "CH2 (methylene), adsorbed whole. Its C is bonded to 1 Al and 2 Ru of the surface, in a hollow with no atom of the next layer beneath it.", "structure_from": "r²SCAN+rVV10 in our DFT code relaxed it, after a search with a learned potential. It's the lowest structure found in which the adsorbate stays whole, and its reactions, which may lead lower, weren't searched for. In that functional it lies at -4.38 eV from the clean slab and the free adsorbate.", "series": ["Core levels after adsorption of CHx on bare RuAl(110), changing the number of H", "Core levels after adsorption of CH2 on bare silicides and aluminides, changing the compound"], "slab": "The slab was cut from the bulk crystal, with 4 atomic layers. The lowest 2 are held at the bulk's places. Here its cell has 32 Ru, 32 Al, C and 2 H in all, on 1.00 nm², which makes 1.00 of the added species per nm².", "definition": "A binding energy is the energy that takes one electron out of that atom's core shell, with the other electrons relaxed and the nuclei held, as in the main line of an X-ray photoelectron spectrum (XPS). It counts from the Fermi level. For a shift from a gas, the clean face's work function is added. A shift is this line less the other, so that a positive one is a higher binding energy. Its initial-state part is the change in the depth of the shell's Kohn–Sham level without a hole, and its final-state part is the rest, which is negative where the hole is better screened. Satellites, multiplets and vibrations are left out.", "method": "Plane-wave PAW DFT in VASP 6.6.1, in r²SCAN, RPBE and PBEsol, all on that one structure, with a cutoff of 450 eV, real-space projectors, Gaussian smearing of 0.15 eV, a Γ-centred 3×3 mesh, and the Coulomb kernel cut off across the vacuum. The PAW files are Ru, Al_GW, C and H. Each energy is the difference of two self-consistent total energies, with and without the hole (ΔSCF). The hole is spherical and has no spin, and the rest of the core is frozen. The runs have no spin. The electron goes to the Fermi level. Our own classical correction, for a charge and its mirror image with the calculated dipole, takes out the repulsion of the hole's periodic images. Charges are Bader's, from critic2, and count the hole's own. They're only a rough guide to a shift, since a hole makes its atom's basin swell, and the border between two atoms of one element moves easily. So a species' gain of Bader electrons overstates what the hole draws from the slab, most of all where its atom is bonded to the surface. A bond here is a distance within about 0.4 Å of the sum of two covalent radii.", "scale": "The calculation gives only differences, so each functional is made to match one measured line of each element, which no shift depends on: C 1s at 290.84 eV in CH4 gas (as given by Wang and Chong, 2025); Ru 3d5/2 at 280 eV from the Fermi level in ruthenium (as given by the X-Ray Data Booklet); Al 2p3/2 at 72.7 eV from the Fermi level in aluminium (as given by Preobrajenski et al., 2021).", "known_errors": "Our lab check was on faces of metals, clean and with atoms or small molecules. r²SCAN missed 19 measured shifts of the substrate's own top atoms by 0.07 eV on average, or 20% of their mean size (RPBE by 0.06 eV and PBEsol by 0.06 eV), and by 0.1 at most, and had the right sign in 15 of the 15 of 0.2 eV or more. It missed 34 binding energies by 0.20 eV on average, or 0.05% (RPBE by 0.26 eV and PBEsol by 0.27 eV), and by 0.7 at most. In a change of those from one species or surface to another it missed by 0.29 eV, or 23% of the changes' mean size. That met our own marks. It had no case like this one, with such a species on this sort of substrate, so these values' errors may be larger. The scale of Ru and Al is set in a metallic crystal, and carries over to other materials less well. On such scales r²SCAN's binding energies of gases were off from measurements by -0.1 to +0.1 eV for Sn, -1.2 to -0.3 eV for Ti, -1.1 to -0.3 eV for Cr, +0.3 to +0.4 eV for Fe and +0.2 to +0.9 eV for Co (at most 0.3%), and no other element was tested. A distance between such a line and another element's has that error too, and shifts between like compounds should be surer. On the molecules by which we chose the PAW files, r²SCAN's shifts differed on average from those of all-electron PySCF, whose whole core relaxes, by 0.05 eV for C (1%; 10 molecules; 0.03 eV in the final-state part alone), 0.34 eV for Ru (5%; 3 molecules; 0.07 eV in the final-state part alone) and 0.15 eV for Al (6%; 6 molecules; 0.09 eV in the final-state part alone). In tests on Al, Cu or Ru, a line moved by 0.02 eV on average and 0.07 at most with the holes twice as far apart, at the same coverage (6 holes, in PBEsol); by 0.01 eV on average and 0.02 at most with a finer k-mesh (6 holes, in PBEsol); by 0.04 eV on average and 0.14 at most with a cutoff of 600 eV and exact projectors (6 holes, in r²SCAN). At the top of a tall species the holes' distance moved one by 0.11 eV. No thicker slab of a metal was tested. No shift of a surface species from a free molecule was checked against measurements, and such a one also has the error of the face's vacuum level. The lines are for this coverage, and include the field of the species in the other cells. In three PBEsol tests outside metals, a quarter of the coverage moved a line by 0.14 to 0.37 eV, or 14 to 27% of the species' change to the vacuum level. A line also depends on its structure: bonds 0.02 Å shorter moved one molecule's Hf 4f by 0.22 eV.", "substrate": {"about": "Its own lines are of a hole in a supercell of 128 atoms of the bulk crystal, at the slab's calculated lattice. The scales' crystals have lattices of their own, so even a pure metal's line can differ a little from the one that sets its scale.", "binding_energy_eV": {"Ru 3d5/2": {"r²SCAN": 278.67, "RPBE": 278.71, "PBEsol": 278.68}, "Al 2p3/2": {"r²SCAN": 71.62, "RPBE": 71.71, "PBEsol": 71.67}}, "clean_face's_work_function_eV": {"r²SCAN": 4.75, "RPBE": 4.58, "PBEsol": 4.8}, "work_function_with_the_species_in_r²SCAN_eV": 4.62}, "lines": [{"line": "C 1s", "atom": "C1", "which_is": "C in CH2, bonded to 2 H, and to 2 Ru and Al of the surface", "atoms_like_it_with_itself": 1, "bond_lengths_ang": {"H": [1.1, 1.11], "surface Ru": [2.09, 2.09], "surface Al": [2.19]}, "height_over_the_clean_face's_outermost_heavy_atom_ang": 1.5, "binding_energy_eV": {"r²SCAN": 283.09, "RPBE": 283.19, "PBEsol": 283.3}, "shifts": [{"from": "free CH4's C bonded to 4 H", "eV": {"r²SCAN": -3.0, "RPBE": -3.07, "PBEsol": -2.74}, "initial-state_part_in_r²SCAN_eV": 1.66, "final-state_part_in_r²SCAN_eV": -4.66}], "in_r²SCAN": {"bader_charge_without_and_with_the_hole_e": [-0.68, -1.26], "species'_gain_of_bader_electrons_with_the_hole": 0.88, "correction_for_the_hole's_images_already_included_eV": 0.0}}, {"line": "Ru 3d5/2", "atom": "Ru2", "which_is": "surface Ru bonded to 6 Al and 4 Ru, and to C of the species", "atoms_like_it_with_itself": 2, "bond_lengths_ang": {"Al": [2.59, 2.59, 2.6, 2.62, 2.62, 2.67], "Ru": [2.92, 2.98, 3.03, 3.03], "species C": [2.09]}, "height_over_the_clean_face's_outermost_heavy_atom_ang": 0.1, "binding_energy_eV": {"r²SCAN": 278.97, "RPBE": 278.98, "PBEsol": 278.95}, "shifts": [{"from": "the substrate's own line", "eV": {"r²SCAN": 0.3, "RPBE": 0.27, "PBEsol": 0.27}, "initial-state_part_in_r²SCAN_eV": 0.34, "final-state_part_in_r²SCAN_eV": -0.04}], "in_r²SCAN": {"bader_charge_without_and_with_the_hole_e": [-1.32, -1.27], "correction_for_the_hole's_images_already_included_eV": 0.0}}, {"line": "Al 2p3/2", "atom": "Al3", "which_is": "surface Al bonded to 6 Ru and 4 Al, and to C of the species", "atoms_like_it_with_itself": 1, "bond_lengths_ang": {"Ru": [2.54, 2.54, 2.56, 2.56, 2.6, 2.6], "Al": [2.95, 2.95, 2.97, 2.97], "species C": [2.19]}, "height_over_the_clean_face's_outermost_heavy_atom_ang": 0.0, "binding_energy_eV": {"r²SCAN": 72.23, "RPBE": 72.28, "PBEsol": 72.25}, "shifts": [{"from": "the substrate's own line", "eV": {"r²SCAN": 0.61, "RPBE": 0.58, "PBEsol": 0.58}, "initial-state_part_in_r²SCAN_eV": 0.73, "final-state_part_in_r²SCAN_eV": -0.12}], "in_r²SCAN": {"bader_charge_without_and_with_the_hole_e": [1.92, 0.63], "correction_for_the_hole's_images_already_included_eV": 0.0}}], "agreement_of_the_functionals": {"shifts_whose_sign_they_agree_on": 3, "shifts_whose_sign_they_disagree_on": 0, "their_mean_span": "0.13 eV, or 10% of the shifts' mean size"}, "clean_face's_top_atoms'_binding_energies_in_r²SCAN_eV": ["Ru bonded to 6 Al and 4 Ru, 0.0 Å deep: 278.53", "Al bonded to 6 Ru and 4 Al, 0.0 Å deep: 71.71", "Al bonded to 8 Ru and 6 Al, 2.1 Å deep: 71.68", "Ru bonded to 8 Al and 6 Ru, 2.1 Å deep: 278.81"], "structure": {"about": "In Å, with z along the outward normal. The atoms with lines are numbered, and the rest of the species and the slab's nearest atoms follow.", "cell_ang": [[11.907, 0.0, 0.0], [-5.954, 8.42, 0.0], [0.0, 0.0, 19.0]], "atoms": ["C1 0.00 0.00 0.00", "Ru2 1.49 0.52 -1.36", "Al3 0.00 -1.61 -1.48", "H 0.00 0.76 0.79", "H 0.00 -0.96 0.55", "Ru -1.49 0.52 -1.36", "Ru -1.49 -1.58 -3.55", "Ru 1.48 -1.58 -3.55", "Ru -1.47 -3.71 -1.47", "Ru 1.47 -3.70 -1.47", "Al 2.97 -1.60 -1.47", "Al 2.97 2.65 -1.46", "Al 0.00 0.53 -3.52", "Al 0.00 2.68 -1.50", "Al 2.99 0.52 -3.57", "Ru 4.41 0.53 -1.45", "Al 0.00 -3.69 -3.57", "Al -2.97 -1.61 -1.47", "Ru 1.48 2.62 -3.55"]}, "run_times": ["the ground state of a slab in VASP, in PBEsol and then RPBE and then r²SCAN (67 atoms): 1,062 s on 16 vCPUs (AMD EPYC).", "a core hole of a slab in VASP, in PBEsol and then RPBE and then r²SCAN, 3 runs (67 atoms): 623 to 1,262 s each on 16 vCPUs (AMD EPYC)."]}